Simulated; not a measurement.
{"property": "hyperfine couplings of a paramagnetic defect, as ESR and ENDOR would see them", "host": "orthorhombic Si₂N₂O", "formula": "Si2N2O", "defect": "a vacancy of Si next to an interstitial H", "symbol": "v_Si–H_i", "charge": -2, "spin_S": "1/2", "method": "Every coupling is calculated by DFT, and not measured, in the plane-wave PAW program VASP 6.6.1 (a patched build), with the tensors as in Szász, Hornos, Marsman and Gali (Phys. Rev. B 88, 075202). Each is under its method's name: the screened hybrid HSE06; DD-PBE0, an unscreened hybrid with a share of 1/ε∞ = 0.311 of exact exchange (with ε∞ from r²SCAN in our DFT code); the meta-GGA r²SCAN; or the GGA PBEsol. With less exact exchange a trapped carrier tends to spread further. The cell has 160 sites, on r²SCAN's lattice from our DFT code, with the Γ point alone, a cutoff of 400 eV and the PAW files H, N, O and Si_GW. The starting structure and the spin came from an earlier search over sites, shapes and spins, in r²SCAN and HSE06 in our DFT code. HSE06 relaxed it at that spin, aiming at forces under 0.05 eV/Å. Each method was then made self-consistent at that one structure and spin, from HSE06's orbitals. The contact term includes VASP's perturbative term for the core's polarisation at N and O, which VASP finds with a GGA's potential in every method. It leaves out the frozen core's polarisation at Si. The calculation is scalar-relativistic, with no spin–orbit coupling, and so has no g shift and no orbital term. It has no vibrations either. Nuclear spins, moments and abundances are from EasySpin's table, after Stone (IAEA INDC(NDS)-0658 and 0650).", "lab_check": "For nuclei other than transition-metal guests' own, the method passed its check against 73 measured couplings of 45 centres: HSE06's median error in a coupling's size was 7%, with 65 within 30%. DD-PBE0's was 7%, r²SCAN's 10% and PBEsol's 19%. HSE06's median error in 16 measured quadrupole couplings' sizes was 8%, and 58 of 71 centres had the point group of their source's model. Signs weren't checked, and many of the measured values were read from abstracts or from others' tables. Another 8 measured centres have no finished calculation.", "known_error": "In tests in HSE06 on a few centres, the largest coupling of the atom with the most spin changed by up to 7% in a cell twice as large (5 centres, in SiC, AlN, Si₃N₄ and HfO₂), by up to 3% with a higher cutoff and finer grids (9 centres), and by under 1% when relaxed further (10). In the first two of those tests, weaker couplings changed by up to 11% and 6%. All of those were at the Γ point. For five more centres in smaller cells of InGaZnO₄, In₂O₃ and ZnO, three of them at a mean-value point, the higher cutoff and finer grids changed none by over 4%. In narrower gaps the spin reaches further, and the errors are larger: for Se⁺ in Si, in PBEsol, 512 sites on a mesh changed the nearest Si's coupling by about 20%, and a weaker one by over a factor of two. Each PAW file was tested on a few small radicals or free ions, against all-electron X2C in PySCF in the same functional, with the coupling's operator by our own code. Each isotope below has VASP's error in a for the worst test with s-like spin, and for the worst with pure p or d spin, whose a comes from polarisation alone, where there was such a test. Those errors are percentages of the all-electron HSE06 value, and a positive one lies on the side away from zero. With p or d spin, much of r²SCAN's and PBEsol's difference from HSE06 in a is this error in the core's treatment, so b and the atoms' spins compare the functionals more fairly. The field gradients weren't tested in that way. Quadrupole couplings of B, Zn, Ga, Ge and In may be somewhat off. Searching 61 defects again, with three times the random moves, found a lower state at 7 of their 183 stable charges (4%).", "definitions": "Couplings are for H = S·A·I, with the state's whole spin S, and include the sign of the isotope's magnetic moment. The isotropic part a is the contact term. The axial part b is half of the dipolar principal value of largest size, so an axial tensor has a + 2b along its axis and a − b across it. At g = 2, 28.0 MHz splits a line by 1 mT. Vzz is the electric field gradient's principal value of largest size, and η is |Vxx − Vyy|/|Vzz|. In the methods other than HSE06, b and Vzz are from the principal values whose axes lie nearest to HSE06's. An atom's spin is the net spin, in electrons, of all the space that is nearer to it than to any other atom, so a vacancy's is shared among its neighbours. The parts by angular momentum are those within its PAW sphere, which misses much of a diffuse orbital and can take in some of a neighbour's. Places are in Å from the defect's middle. They and the axes are in the Cartesian frame of the primitive cell below. A small v is a vacancy.", "structure_in_HSE06": {"in_words": "One H lies between the sites, with 1 O at 1.01 Å. A 4-fold site of Si is empty, 1.00 Å from the H.", "atoms_as_element_x_y_z_spin": ["H 0.43 0.13 -0.21 0.00", "O 1.18 0.36 0.42 0.00", "N -0.65 -0.26 -1.56 0.03", "N -1.60 1.13 0.99 0.04", "N -0.70 -1.83 0.97 0.79", "Si 2.69 -0.10 0.19 0.00"]}, "spin_on_all_atoms_by_element": {"HSE06": {"H": 0.0, "N": 0.96, "O": 0.01, "Si": 0.03}, "DD-PBE0": {"H": 0.0, "N": 0.96, "O": 0.01, "Si": 0.03}, "r²SCAN": {"H": 0.0, "N": 0.96, "O": 0.02, "Si": 0.02}, "PBEsol": {"H": 0.0, "N": 0.93, "O": 0.03, "Si": 0.04}}, "isotopes": {"¹H": {"I": "1/2", "γ/2π_MHz/T": 42.577, "natural_abundance_percent": 99.9885, "tests_on_radicals": {"with s-like spin": {"all_electron_a_in_HSE06_MHz": 1440, "VASP's_error_percent": {"HSE06": 0, "r²SCAN": 1, "PBEsol": 0}}}}, "¹⁴N": {"I": "1", "γ/2π_MHz/T": 3.078, "Q_barn": 0.02044, "natural_abundance_percent": 99.632, "tests_on_radicals": {"with s-like spin": {"all_electron_a_in_HSE06_MHz": 127, "VASP's_error_percent": {"HSE06": 2, "r²SCAN": 13, "PBEsol": 5}}, "with pure p spin": {"all_electron_a_in_HSE06_MHz": 26.2, "VASP's_error_percent": {"HSE06": 6, "r²SCAN": 67, "PBEsol": 22}}, "VASP's_error_in_b_in_HSE06_percent": 3}}, "²⁹Si": {"I": "1/2", "γ/2π_MHz/T": -8.465, "natural_abundance_percent": 4.6832, "tests_on_radicals": {"with s-like spin": {"all_electron_a_in_HSE06_MHz": -416, "VASP's_error_percent": {"HSE06": 1, "r²SCAN": -5, "PBEsol": 2}}, "with pure p spin": {"all_electron_a_in_HSE06_MHz": -145, "VASP's_error_percent": {"HSE06": 3, "r²SCAN": -15, "PBEsol": 8}}, "VASP's_error_in_b_in_HSE06_percent": -1}}, "¹⁷O": {"I": "5/2", "γ/2π_MHz/T": -5.774, "Q_barn": -0.0256, "natural_abundance_percent": 0.038, "tests_on_radicals": {"with s-like spin": {"all_electron_a_in_HSE06_MHz": -275, "VASP's_error_percent": {"HSE06": 3, "r²SCAN": 15, "PBEsol": 6}}, "with pure p spin": {"all_electron_a_in_HSE06_MHz": -58.8, "VASP's_error_percent": {"HSE06": 5, "r²SCAN": 69, "PBEsol": 19}}, "VASP's_error_in_b_in_HSE06_percent": 2}}}, "about_the_shells": "No symmetry was imposed on the runs. The approximate point group has those of the crystal's operations that keep the nearby atoms within 0.07 Å (0.2 Å in a flexible network, if its bonds match), and the main spins and their couplings within 15%, in HSE06 or on a mesh if one was run. Spins and tensors are averaged over it, since the supercell and its k-point often have less symmetry than the defect. Where they split like nuclei by more than that, the group found is too low. A shell is the nuclei of one element that lie about as far from the defect's middle and whose principal values match within about 5% of the largest, by symmetry or by chance. Its values are their mean, and its place, neighbours and axis are those of one of them. Only the defect's own atoms, those with the most spin and the most strongly coupled are given, and none that lies nearly as close to the defect's image in the next cell. The values are for one frozen structure, whose spin can be gathered on fewer atoms than ESR finds. A real centre that hops or tunnels between like distortions shows their average, and one on another of the host's sites may differ.", "approximate_point_group": "C1", "shells": [{"nucleus": "¹H", "count": 1, "role": "the defect's own", "place_Å": "0.43 0.13 -0.21", "from_the_nearest_atom_with_the_most_spin_Å": 2.55, "neighbours": "1 O at 1.01 Å", "spin_on_each_atom": {"HSE06": 0.001, "DD-PBE0": 0.001, "r²SCAN": 0.001, "PBEsol": 0.003}, "isotropic_a_MHz": {"HSE06": 0.08, "DD-PBE0": 0.12, "r²SCAN": 0.1, "PBEsol": -0.12}, "axial_b_MHz": {"HSE06": 3.76, "DD-PBE0": 3.93, "r²SCAN": 3.41, "PBEsol": 2.7}, "principal_values_in_HSE06_MHz": [7.59, -4.18, -3.17], "axis_of_b_in_HSE06": "0.54 0.70 -0.47"}, {"nucleus": "¹⁴N", "count": 1, "role": "the one with the most spin in HSE06", "place_Å": "-0.70 -1.83 0.97", "neighbours": "2 Si at 1.69 to 1.70 Å", "spin_on_each_atom": {"HSE06": 0.787, "DD-PBE0": 0.812, "r²SCAN": 0.74, "PBEsol": 0.622}, "spin_in_its_sphere_in_HSE06": {"s": 0.024, "p": 0.509}, "isotropic_a_MHz": {"HSE06": 40.1, "DD-PBE0": 41.5, "r²SCAN": 60.7, "PBEsol": 31.3}, "core's_part_of_a_in_HSE06_MHz": -36.3, "axial_b_MHz": {"HSE06": 36.9, "DD-PBE0": 37.9, "r²SCAN": 35.4, "PBEsol": 29.0}, "principal_values_in_HSE06_MHz": [114, 3.69, 2.67], "axis_of_b_in_HSE06": "-0.31 0.93 -0.21", "quadrupole_coupling_eQVzz/h_MHz": {"HSE06": 5.13, "DD-PBE0": 5.31, "r²SCAN": 4.76, "PBEsol": 3.79}, "η_in_HSE06": 0.64}, {"nucleus": "²⁹Si", "count": 1, "place_Å": "-1.74 -2.87 0.16", "from_the_nearest_atom_with_the_most_spin_Å": 1.69, "neighbours": "1 O at 1.62 Å and 3 N at 1.69 to 1.75 Å", "spin_on_each_atom": {"HSE06": 0.001, "DD-PBE0": 0.002, "r²SCAN": -0.002, "PBEsol": 0.002}, "spin_in_its_sphere_in_HSE06": {"s": -0.004, "p": -0.006, "d": 0.008}, "isotropic_a_MHz": {"HSE06": 35.4, "DD-PBE0": 37.0, "r²SCAN": 35.5, "PBEsol": 27.2}, "axial_b_MHz": {"HSE06": -1.95, "DD-PBE0": -2.02, "r²SCAN": -1.64, "PBEsol": -1.67}, "principal_values_in_HSE06_MHz": [37.9, 36.8, 31.5], "axis_of_b_in_HSE06": "0.84 0.19 0.51"}, {"nucleus": "²⁹Si", "count": 1, "place_Å": "-0.43 -1.75 2.64", "from_the_nearest_atom_with_the_most_spin_Å": 1.7, "neighbours": "1 O at 1.63 Å and 3 N at 1.70 to 1.75 Å", "spin_on_each_atom": {"HSE06": 0.016, "DD-PBE0": 0.016, "r²SCAN": 0.013, "PBEsol": 0.017}, "spin_in_its_sphere_in_HSE06": {"s": -0.003, "p": -0.003, "d": 0.012}, "isotropic_a_MHz": {"HSE06": 23.2, "DD-PBE0": 25.0, "r²SCAN": 23.2, "PBEsol": 14.0}, "axial_b_MHz": {"HSE06": -2.55, "DD-PBE0": -2.58, "r²SCAN": -2.52, "PBEsol": -2.41}, "principal_values_in_HSE06_MHz": [25.8, 25.6, 18.1], "axis_of_b_in_HSE06": "-0.10 0.72 0.69"}, {"nucleus": "¹⁴N", "count": 1, "place_Å": "-1.36 -4.39 0.95", "from_the_nearest_atom_with_the_most_spin_Å": 2.65, "neighbours": "3 Si at 1.72 to 1.75 Å", "spin_on_each_atom": {"HSE06": 0.078, "DD-PBE0": 0.073, "r²SCAN": 0.087, "PBEsol": 0.097}, "spin_in_its_sphere_in_HSE06": {"s": 0.004, "p": 0.057}, "isotropic_a_MHz": {"HSE06": 8.96, "DD-PBE0": 9.41, "r²SCAN": 10.7, "PBEsol": 7.14}, "core's_part_of_a_in_HSE06_MHz": -4.3, "axial_b_MHz": {"HSE06": 4.52, "DD-PBE0": 4.27, "r²SCAN": 4.99, "PBEsol": 5.14}, "principal_values_in_HSE06_MHz": [18.0, 4.49, 4.39], "axis_of_b_in_HSE06": "0.59 0.80 0.08", "quadrupole_coupling_eQVzz/h_MHz": {"HSE06": -1.9, "DD-PBE0": -1.96, "r²SCAN": -1.75, "PBEsol": -1.64}, "η_in_HSE06": 0.09}, {"nucleus": "¹⁴N", "count": 1, "place_Å": "-1.60 1.13 0.99", "from_the_nearest_atom_with_the_most_spin_Å": 3.09, "neighbours": "2 Si at 1.62 to 1.63 Å", "spin_on_each_atom": {"HSE06": 0.042, "DD-PBE0": 0.034, "r²SCAN": 0.059, "PBEsol": 0.095}, "spin_in_its_sphere_in_HSE06": {"s": 0.004, "p": 0.028}, "isotropic_a_MHz": {"HSE06": 11.6, "DD-PBE0": 10.6, "r²SCAN": 15.0, "PBEsol": 16.0}, "core's_part_of_a_in_HSE06_MHz": -1.79, "axial_b_MHz": {"HSE06": 2.09, "DD-PBE0": 1.76, "r²SCAN": 2.82, "PBEsol": 4.21}, "principal_values_in_HSE06_MHz": [15.7, 9.51, 9.43], "axis_of_b_in_HSE06": "-0.26 0.91 0.31", "quadrupole_coupling_eQVzz/h_MHz": {"HSE06": -1.15, "DD-PBE0": -1.13, "r²SCAN": -1.13, "PBEsol": -1.16}, "η_in_HSE06": 0.84}, {"nucleus": "²⁹Si", "count": 1, "place_Å": "-1.77 2.56 0.24", "from_the_nearest_atom_with_the_most_spin_Å": 4.58, "neighbours": "3 N at 1.63 to 1.77 Å and 1 O at 1.67 Å", "spin_on_each_atom": {"HSE06": 0.004, "DD-PBE0": 0.003, "r²SCAN": 0.005, "PBEsol": 0.006}, "spin_in_its_sphere_in_HSE06": {"s": 0.001, "p": 0.001, "d": 0.001}, "isotropic_a_MHz": {"HSE06": -6.88, "DD-PBE0": -6.14, "r²SCAN": -8.63, "PBEsol": -9.96}, "axial_b_MHz": {"HSE06": -0.85, "DD-PBE0": -0.74, "r²SCAN": -1.1, "PBEsol": -1.38}, "principal_values_in_HSE06_MHz": [-8.57, -6.11, -5.95], "axis_of_b_in_HSE06": "0.01 -0.68 0.73"}, {"nucleus": "¹⁷O", "count": 1, "place_Å": "1.14 -2.08 2.94", "from_the_nearest_atom_with_the_most_spin_Å": 2.7, "neighbours": "2 Si at 1.62 to 1.63 Å", "spin_on_each_atom": {"HSE06": 0.008, "DD-PBE0": 0.008, "r²SCAN": 0.009, "PBEsol": 0.009}, "spin_in_its_sphere_in_HSE06": {"p": 0.007}, "isotropic_a_MHz": {"HSE06": -2.58, "DD-PBE0": -2.73, "r²SCAN": -2.65, "PBEsol": -1.72}, "core's_part_of_a_in_HSE06_MHz": 1.15, "axial_b_MHz": {"HSE06": -1.85, "DD-PBE0": -1.82, "r²SCAN": -1.96, "PBEsol": -1.71}, "principal_values_in_HSE06_MHz": [-6.29, -0.87, -0.59], "axis_of_b_in_HSE06": "0.51 0.35 0.79", "quadrupole_coupling_eQVzz/h_MHz": {"HSE06": -5.25, "DD-PBE0": -5.29, "r²SCAN": -4.99, "PBEsol": -4.94}, "η_in_HSE06": 0.11}], "agreement_between_methods": {"about": "Each is against HSE06. The overlap is 1 − Σ|s − s′|/Σ(|s| + |s′|) over all atoms, and is 1 where their spins are the same. The counts and the mean are over the shells above that have a principal value of 5 MHz or more in HSE06, and the mean is of the changes' sizes, in the principal value whose axis lies nearest to that of HSE06's largest.", "DD-PBE0": {"overlap_of_the_atoms'_spins": 0.98, "shells_with_the_same_sign_of_a": "8 of 8", "same_strongest_shell": true, "mean_change_in_the_largest_principal_value_percent": 5}, "r²SCAN": {"overlap_of_the_atoms'_spins": 0.95, "shells_with_the_same_sign_of_a": "8 of 8", "same_strongest_shell": true, "mean_change_in_the_largest_principal_value_percent": 13}, "PBEsol": {"overlap_of_the_atoms'_spins": 0.84, "shells_with_the_same_sign_of_a": "7 of 8", "same_strongest_shell": true, "mean_change_in_the_largest_principal_value_percent": 30}}, "host_crystal": {"space_group": "Cmc2_1", "primitive_cell_Å": ["0.0000 0.0000 4.8559", "4.4423 2.7505 0.0000", "-4.4423 2.7505 0.0000"], "supercell_matrix": [[-2, 2, 1], [-2, -2, -1], [0, -2, 1]], "nearest_image_Å": 13.5}, "run_times": ["a rough start in PBEsol or PBEsol+U, an HSE06 relaxation, and the couplings in HSE06 and then in the three other methods, in VASP (160 atoms): 3,015 s on 16 vCPUs (AMD EPYC)."]}